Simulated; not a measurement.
{"formula": "La2RhAuZn", "space_group": "P2_1/m", "property": "optical response and colour of a metal", "method": {"name": "r²SCAN", "program": "dft", "known_error": "In our tests on 21 metals, its reflectance near 633 nm missed the measured one by 4 percentage points in the median, but by 19 to 28 in copper, TiN and AuAl₂, and in an earlier test by 38 in VN."}, "notes": ["The spectrum is that of independent particles, without local fields or spin–orbit coupling. The free electrons' damping isn't calculated, but taken as 0.1 eV. The transitions between bands are smeared by 0.1 eV, and their lifetimes, which would smooth peaks and dips, are left out.", "A reflectance is a flat surface's at normal incidence, and the colour is that of its mirror reflection in daylight. They and ε are means over polarisations. The film is free-standing and has that mean ε, and the sunlight is AM1.5G. The sphere is far smaller than the wavelength, and a value for a range is a mean over photon energy.", "r²SCAN puts the filled d bands of Au too high, so any transitions from them begin too low, in a true metal by some tenths of an eV. r²SCAN misplaces the f levels of La, so the transitions from or to them are unreliable.", "The lowest plasmon is taken as the first energy at which ε₁ rises through zero with an ε₂ under 2, or under 5 if that zero is sharp. The strongest peak of energy loss can lie far higher. Over 8 eV ε₁ often grazes zero, so the plasmon can be many eV wide, and another zero could have counted. Its energy hasn't been tested against measurement."], "structure": {"cell": {"a": 7.785, "b": 4.226, "c": 7.738, "beta": 109.22}, "sites": [["La", "2e", 0.0412, 0.25, 0.2203], ["La", "2e", 0.6397, 0.25, 0.3652], ["Rh", "2e", 0.1081, 0.25, 0.6267], ["Au", "2e", 0.6672, 0.25, 0.8271], ["Zn", "2e", 0.3368, 0.25, 0.9509]], "relaxed_in": "r²SCAN", "starting_structure": "a calculated one from the Alexandria database"}, "values": {"unscreened_plasma_energy_of_free_electrons_eV": 2.93, "least_unscreened_plasma_energy_over_polarisations_eV": 2.34, "polarisation_of_plasmon_and_onset": "in the direction in which the crystal conducts best", "lowest_plasmon_eV": 11.72, "interband_onset_eV": null, "reflectance_percent": {"450 nm": 49, "550 nm": 49, "633 nm": 52, "650 nm": 53}, "permittivity_at_633_nm": {"ε1": -1.7, "ε2": 15}, "interband_ε2": {"0.5 eV": 97, "0.75 eV": 53, "1 eV": 37, "1.25 eV": 25, "1.5 eV": 21, "2 eV": 15, "3 eV": 15, "5 eV": 7.1}, "plasmonic_quality_−ε1/ε2_at_633_nm": 0.11, "colour_CIELAB": {"L*": 75, "a*": 1, "b*": 0, "C*": 1}, "sunlight_absorbed_by_an_opaque_piece_percent": 42, "daylight_through_a_10_nm_film_percent": 29, "width_of_hyperbolic_range_eV": 0.0, "absorption_of_a_small_sphere_in_water_um2_per_um3": {"400 to 700 nm": 17, "700 to 1350 nm": 6.1}, "mean_interband_ε2_from_800_to_2500_nm": 42}, "ground_state": {"method": "r²SCAN", "program": "dft", "energy_above_hull_meV_per_atom": 46, "magnetic_order": "none"}, "notes_on_the_results": {"notes": ["The free electrons' plasma energy is 2.93 eV (3.3 along b, 3.1 at 7° from a and 2.3 nearly perpendicular to the ab plane). The plasmon is given for light polarised in the direction in which the crystal conducts best. With the transitions between bands, the lowest plasmon lies at 11.72 eV, where that polarisation's ε₁ rises through zero and ε₂, with the free electrons' part, is 0.94.", "For light polarised in the direction in which the crystal conducts best, the ε₂ of the transitions between bands is already over 1 at 0.3 eV, the lowest energy that is looked at, so no onset is given. A clear window, in which it stays under 1 just above the plasmon, is looked for only where the plasmon lies under 5 eV.", "At 633 nm, by axis, ε is −5.2 + 17i along b, −1.2 + 14i at 39° from c and 1.3 + 15i at 19° from a. Depending on the polarisation, the reflectance runs from 48 to 58%, a contrast of 10 points.", "The absorption of a small sphere of it in water has no strong, clear peak between 0.5 and 5 eV, but rises to 69 μm² per μm³ by 5 eV. The sphere's plasmon needs ε₁ near −3.5 and a small ε₂.", "From 1.75 eV to 2.96 eV, ε₁ is negative for one polarisation and positive for another, and that is the widest of several such stretches. But to count as hyperbolic it has to be larger in size than ε₂ in both, and no such range is 0.05 eV wide. Within that stretch it comes nearest at 2.13 eV, where ε is −3.4 + 15i along b and 3.2 + 14i at 9° from a."]}, "run_times": {"this_property": ["r²SCAN single point with independent-particle optics (10 atoms, 250 k-points, 198 bands, k·p interpolation between the k-points): 59 s on 16 vCPUs (AMD EPYC)."]}}